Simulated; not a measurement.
{"material": "amorphous B₄₂Zn₄₀Si₁₈ oxide", "nominal_atomic_percent": {"B": 17.57, "O": 58.16, "Si": 7.53, "Zn": 16.74}, "how_its_cells_were_made": "The learned potential PET-MAD-S 1.6 cooled 6 melts of about 102 atoms (starting temperature 2700 to 3400 K) at 74 to 94 K/ps, with its pressure corrected to DFT's, to 45% of their starting temperature, and then to 300 K in a few ps. VASP, in r²SCAN+rVV10 without spin, then relaxed each glass's atoms and volume at 0 K. Springs kept the hot anions from pairing. So fast a quench leaves more disorder than a real glass has, and the composition may really crystallise or unmix.", "cell": "Number 6 of 6. One cell's values scatter about the glass's.", "atoms_in_the_cell": {"B": 18, "O": 60, "Si": 8, "Zn": 17}, "structure": {"method": "A learned potential's quench, last relaxed in r²SCAN+rVV10 by our DFT code.", "cubic_cell_side_angstrom": 10.55, "positions_angstrom": {"B": [[1.0, 2.33, 9.2], [10.36, 4.59, 9.39], [4.0, 10.37, 2.65], [3.58, 6.8, 9.98], [10.36, 2.01, 4.93], [5.48, 7.24, 3.72], [8.08, 0.15, 2.57], [0.14, 8.75, 0.1], [7.6, 3.3, 2.27], [7.88, 5.03, 10.08], [5.58, 2.45, 0.72], [0.27, 8.59, 2.68], [10.18, 0.45, 9.75], [6.07, 0.36, 3.85], [3.93, 3.55, 2.15], [4.91, 3.35, 7.08], [8.33, 6.53, 1.28], [6.19, 7.12, 6.13]], "O": [[10.01, 9.09, 3.68], [4.71, 4.45, 2.77], [10.13, 9.65, 9.78], [9.92, 0.76, 5.11], [3.71, 10.2, 1.32], [4.27, 4.39, 7.68], [1.83, 5.1, 4.07], [7.02, 4.54, 9.16], [9.24, 5.11, 9.98], [3.3, 7.95, 0.11], [9.85, 5.61, 4.99], [10.5, 3.22, 9.28], [9.59, 3.01, 5.44], [0.36, 6.9, 7.3], [6.57, 6.73, 3.09], [3.03, 0.32, 3.47], [4.61, 5.98, 10.32], [1.15, 7.58, 2.96], [6.06, 3.59, 6.31], [2.7, 3.16, 2.65], [5.27, 10.1, 3.09], [4.38, 7.37, 2.9], [5.7, 7.28, 7.43], [6.38, 9.93, 6.56], [1.15, 9.62, 5.62], [9.13, 6.22, 2.31], [7.58, 10.1, 1.46], [4.62, 2.01, 7.31], [0.18, 9.14, 1.43], [7.39, 5.59, 0.72], [0.89, 5.35, 9.12], [5.69, 1.8, 10.1], [6.61, 2.55, 1.63], [7.85, 1.57, 7.72], [7.37, 3.89, 3.46], [2.68, 7.57, 5.76], [5.75, 8.57, 0.47], [8.85, 3.28, 1.65], [9.21, 8.99, 6.25], [7.41, 6.57, 5.86], [7.42, 0.21, 3.76], [3.49, 10.02, 6.51], [2.32, 2.63, 9.11], [4.3, 2.88, 1.01], [7.49, 9.66, 9.39], [1.14, 4.24, 6.49], [3.44, 3.03, 5.12], [5.55, 1.38, 4.6], [0.66, 1.0, 9.07], [5.36, 7.47, 5.07], [1.0, 2.35, 4.26], [0.67, 1.98, 1.19], [1.87, 8.64, 8.1], [9.12, 4.76, 7.31], [2.84, 6.51, 8.86], [4.32, 10.05, 9.3], [9.21, 0.91, 2.48], [0.59, 7.58, 10.15], [9.18, 1.22, 10.4], [8.3, 7.75, 0.64]], "Si": [[10.17, 9.72, 5.18], [1.23, 7.14, 8.69], [2.22, 3.52, 4.21], [7.32, 9.0, 0.31], [10.1, 4.4, 6.1], [9.65, 1.91, 1.29], [4.3, 9.23, 0.14], [2.27, 8.96, 6.57]], "Zn": [[7.95, 5.73, 4.05], [1.8, 1.29, 2.44], [8.02, 9.87, 7.47], [5.39, 6.02, 1.58], [5.61, 3.47, 4.35], [0.22, 5.86, 3.2], [6.36, 1.27, 6.48], [3.92, 1.43, 9.07], [2.82, 7.53, 3.85], [7.75, 3.49, 7.59], [5.5, 5.67, 8.54], [5.0, 9.21, 7.59], [1.61, 6.04, 5.95], [9.13, 6.96, 6.61], [3.68, 1.06, 5.42], [2.42, 4.39, 8.26], [7.34, 1.1, 9.51]]}}, "density": {"method": "The volume that VASP's r²SCAN+rVV10 gave after the learned potential's quench.", "known_error": "It was 4% from the measured density (root mean square) in 45 oxide glasses and dense films.", "g_per_cm3": 3.52}, "thermal_conductivity": {"method": "Calculated by the harmonic theory of Allen and Feldman, in r²SCAN+rVV10 without spin, by our plane-wave PAW DFT code. That relaxed the cell's atoms again at its volume, to 0.003 eV/Å, and found its force constants by perturbation theory, at 500 eV and Γ. They were interpolated to 4×4×4 wavevectors, with the long-ranged forces of the Born charges. A mode's diffusivity sums its couplings to the others by the heat flux, and we gave that sum's delta function a Gaussian's standard deviation of 1.4 meV, which is four spacings of the lower half of the modes. The modes have Bose–Einstein statistics, and the structure is frozen at every temperature. Anharmonicity, the long free paths of sound waves, any electrons' heat and a film's interfaces are left out.", "known_error": "It usually reads low, and it failed its check on films. For about 55 bulk oxide glasses at room temperature, it gave a median 0.8 of the measured value, and 0.65 to 1.1 for eight in ten. About a quarter of those were measured as diffusivities, which we multiplied by our own heat capacities. For 19 oxide and nitride films the median was 0.8 too, but that range was 0.5 to 1.6, and it predicted the changes between one laboratory's films no better than assuming none. In–Zn and In–Ga–Zn oxides read 0.45 to 0.75, and no oxide of Hf or Zr could be checked. Other temperatures are nearly unchecked, and the cold values can be much lower still, as Si₃N₄'s was at 100 K.", "at_300_k_w_per_m_k": 0.663, "along_x_y_and_z_at_300_k_w_per_m_k": [0.698, 0.659, 0.631], "by_temperature_w_per_m_k": {"100 K": 0.373, "150 K": 0.487, "200 K": 0.564, "250 K": 0.62, "300 K": 0.663, "400 K": 0.724, "500 K": 0.766, "600 K": 0.795}}, "dielectric_response": {"method": "Perturbation theory in r²SCAN+rVV10 by our DFT code, on a shifted 2×2×2 mesh, with the ions' part from the harmonic modes at Γ. One soft mode can dominate that part in a cell.", "known_error": "These weren't themselves checked against measurements. In 356 oxide cells both constants were a median 2% above those of a method in VASP, whose static constant erred by about 25% against measured oxides. That one was 1.6 to 1.8 times too high for five of nine films with much La or Zr, and only 0.4 to 0.6 of the four highest measured constants, those of Nb₂O₅, SrTa₂O₆, LaLuO₃ and a bismuth borate.", "electronic_dielectric_constant": 2.85, "static_dielectric_constant": 7.22, "mean_born_charges_e": {"B": 2.31, "O": -1.73, "Si": 3.33, "Zn": 2.09}}, "run_times": ["r²SCAN+rVV10 relaxation, perturbation theory with a field and Allen–Feldman sums in our DFT code (103 atoms): 514 s on 16 vCPUs (AMD EPYC)."]}